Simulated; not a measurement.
{"series": "on several surfaces: first GaMe₃ binds at X–H and loses Me as CH₄; and in this step O₃ enters a C–H bond of the grafted group's Me", "what_changes": "the surface", "about": "These values are gathered from the members' own records, and the series may have further members that aren't given here. A pair of members is compared in the methods that have both. The methods disagree on it if two put it in opposite orders, each by more than any stated margin, and it's otherwise too close to tell if one is within that margin. Signs are counted likewise. A percentage is null where the mean size is within the margin. Agreement between methods doesn't show that they're right.", "quantities": [{"quantity": "the barrier from the lowest earlier minimum on the surface to the saddle, in eV", "methods_and_checks": [{"for": ["hydroxylated β-Ga₂O₃(010), with 5.8 terminal OH and 5.8 bridging OH per nm²"], "about": "Plane-wave PAW DFT on slabs in the DFT code, with no zero-point terms. A learned potential proposed the structures, r²SCAN+rVV10 converged them, and any other method is a single point on those. This sort of step hasn't been checked against measurements. Where 17 of our saddles' energies from the gas were set against experiments, mostly for small molecules on silicon and metals, r²SCAN+rVV10 was off by 0.38 eV on average (70% of their mean size), and too low in 16. On the same structures the error was 0.30 eV (55%) in rev-vdW-DF2, 0.28 eV (51%) in RPBE. RPBE has no dispersion term, so can put a state that dispersion binds, as it does a large adsorbed molecule, far too high. The methods' agreement is therefore also counted without it."}, {"for": ["α-cristobalite SiO₂(101) with 4.9 single silanols per nm²"], "about": "Plane-wave PAW DFT on slabs in the DFT code, with no zero-point terms. A learned potential proposed the structures, r²SCAN+rVV10 converged them, and any other method is a single point on those. This sort of step hasn't been checked against measurements. Where 17 of our saddles' energies from the gas were set against experiments, mostly for small molecules on silicon and metals, r²SCAN+rVV10 was off by 0.38 eV on average (70% of their mean size), and too low in 16. On the same structures the error was 0.30 eV (55%) in rev-vdW-DF2, 0.28 eV (51%) in RPBE. RPBE has no dispersion term, so can put a state that dispersion binds, as it does a large adsorbed molecule, far too high. The methods' agreement is therefore also counted without it. A value “on a cluster” is a hybrid's on the slab, corrected to the named method on a cluster that is cut from it, and so isn't independent of that hybrid's."}], "members": [{"member": "hydroxylated β-Ga₂O₃(010), with 5.8 terminal OH and 5.8 bridging OH per nm²", "note": "Its own record lists a doubt.", "r²SCAN+rVV10": 1.01, "HSE06-D3(BJ)": 0.82, "rev-vdW-DF2": 0.74, "RPBE": 0.56, "ωB97M-V": 1.07}, {"member": "α-cristobalite SiO₂(101) with 4.9 single silanols per nm²", "note": "Its own record lists a doubt.", "r²SCAN+rVV10": 0.85, "HSE06-D3(BJ)": 0.83, "rev-vdW-DF2": 0.81, "RPBE": 1.07, "ωB97M-V": 0.88}], "agreement": {"margin": 0.03, "all methods but RPBE": {"on_each_member's_sign": {"agree": 2, "disagree": 0}, "on_each_pair's_order": {"agree": 0, "disagree": 1}}, "all methods": {"on_each_member's_sign": {"agree": 2, "disagree": 0}, "on_each_pair's_order": {"agree": 0, "disagree": 1}}, "HSE06-D3(BJ) against r²SCAN+rVV10": {"on_each_member's_sign": {"agree": 2, "disagree": 0}, "on_each_pair's_order": {"agree": 0, "disagree": 0, "too_close_to_tell": 1}, "mean_difference": -0.105, "mean_absolute_difference_as_percent_of_the_mean_size": 11.3, "mean_absolute_difference_in_changes_between_members_as_percent_of_their_mean_size": 106.2}, "rev-vdW-DF2 against r²SCAN+rVV10": {"on_each_member's_sign": {"agree": 2, "disagree": 0}, "on_each_pair's_order": {"agree": 0, "disagree": 1}, "mean_difference": -0.155, "mean_absolute_difference_as_percent_of_the_mean_size": 16.7, "mean_absolute_difference_in_changes_between_members_as_percent_of_their_mean_size": 143.8}, "ωB97M-V against r²SCAN+rVV10": {"on_each_member's_sign": {"agree": 2, "disagree": 0}, "on_each_pair's_order": {"agree": 1, "disagree": 0}, "mean_difference": 0.045, "mean_absolute_difference_as_percent_of_the_mean_size": 4.8, "mean_absolute_difference_in_changes_between_members_as_percent_of_their_mean_size": 18.8}, "RPBE against r²SCAN+rVV10": {"on_each_member's_sign": {"agree": 2, "disagree": 0}, "on_each_pair's_order": {"agree": 0, "disagree": 1}, "mean_difference": -0.115, "mean_absolute_difference_as_percent_of_the_mean_size": 36.0, "mean_absolute_difference_in_changes_between_members_as_percent_of_their_mean_size": 418.7}}}, {"quantity": "the largest rise on the whole way from the reactants to the products, any desorption included, in eV", "methods_and_checks": [{"for": ["hydroxylated β-Ga₂O₃(010), with 5.8 terminal OH and 5.8 bridging OH per nm²"], "about": "Plane-wave PAW DFT on slabs in the DFT code, with no zero-point terms. A learned potential proposed the structures, r²SCAN+rVV10 converged them, and any other method is a single point on those. This sort of step hasn't been checked against measurements. Where 17 of our saddles' energies from the gas were set against experiments, mostly for small molecules on silicon and metals, r²SCAN+rVV10 was off by 0.38 eV on average (70% of their mean size), and too low in 16. On the same structures the error was 0.30 eV (55%) in rev-vdW-DF2, 0.28 eV (51%) in RPBE. RPBE has no dispersion term, so can put a state that dispersion binds, as it does a large adsorbed molecule, far too high. The methods' agreement is therefore also counted without it."}, {"for": ["α-cristobalite SiO₂(101) with 4.9 single silanols per nm²"], "about": "Plane-wave PAW DFT on slabs in the DFT code, with no zero-point terms. A learned potential proposed the structures, r²SCAN+rVV10 converged them, and any other method is a single point on those. This sort of step hasn't been checked against measurements. Where 17 of our saddles' energies from the gas were set against experiments, mostly for small molecules on silicon and metals, r²SCAN+rVV10 was off by 0.38 eV on average (70% of their mean size), and too low in 16. On the same structures the error was 0.30 eV (55%) in rev-vdW-DF2, 0.28 eV (51%) in RPBE. RPBE has no dispersion term, so can put a state that dispersion binds, as it does a large adsorbed molecule, far too high. The methods' agreement is therefore also counted without it. A value “on a cluster” is a hybrid's on the slab, corrected to the named method on a cluster that is cut from it, and so isn't independent of that hybrid's."}], "members": [{"member": "hydroxylated β-Ga₂O₃(010), with 5.8 terminal OH and 5.8 bridging OH per nm²", "note": "Its own record lists a doubt.", "r²SCAN+rVV10": 1.01, "HSE06-D3(BJ)": 0.82, "rev-vdW-DF2": 0.74, "RPBE": 0.89, "ωB97M-V": 1.07}, {"member": "α-cristobalite SiO₂(101) with 4.9 single silanols per nm²", "note": "Its own record lists a doubt.", "r²SCAN+rVV10": 0.85, "HSE06-D3(BJ)": 0.83, "rev-vdW-DF2": 0.81, "RPBE": 1.07, "ωB97M-V": 0.88}], "agreement": {"margin": 0.03, "all methods but RPBE": {"on_each_member's_sign": {"agree": 2, "disagree": 0}, "on_each_pair's_order": {"agree": 0, "disagree": 1}}, "all methods": {"on_each_member's_sign": {"agree": 2, "disagree": 0}, "on_each_pair's_order": {"agree": 0, "disagree": 1}}, "HSE06-D3(BJ) against r²SCAN+rVV10": {"on_each_member's_sign": {"agree": 2, "disagree": 0}, "on_each_pair's_order": {"agree": 0, "disagree": 0, "too_close_to_tell": 1}, "mean_difference": -0.105, "mean_absolute_difference_as_percent_of_the_mean_size": 11.3, "mean_absolute_difference_in_changes_between_members_as_percent_of_their_mean_size": 106.2}, "rev-vdW-DF2 against r²SCAN+rVV10": {"on_each_member's_sign": {"agree": 2, "disagree": 0}, "on_each_pair's_order": {"agree": 0, "disagree": 1}, "mean_difference": -0.155, "mean_absolute_difference_as_percent_of_the_mean_size": 16.7, "mean_absolute_difference_in_changes_between_members_as_percent_of_their_mean_size": 143.8}, "ωB97M-V against r²SCAN+rVV10": {"on_each_member's_sign": {"agree": 2, "disagree": 0}, "on_each_pair's_order": {"agree": 1, "disagree": 0}, "mean_difference": 0.045, "mean_absolute_difference_as_percent_of_the_mean_size": 4.8, "mean_absolute_difference_in_changes_between_members_as_percent_of_their_mean_size": 18.8}, "RPBE against r²SCAN+rVV10": {"on_each_member's_sign": {"agree": 2, "disagree": 0}, "on_each_pair's_order": {"agree": 0, "disagree": 1}, "mean_difference": 0.05, "mean_absolute_difference_as_percent_of_the_mean_size": 18.3, "mean_absolute_difference_in_changes_between_members_as_percent_of_their_mean_size": 212.5}}}, {"quantity": "the saddle's energy from the gas, in eV", "methods_and_checks": [{"for": ["hydroxylated β-Ga₂O₃(010), with 5.8 terminal OH and 5.8 bridging OH per nm²"], "about": "Plane-wave PAW DFT on slabs in the DFT code, with no zero-point terms. A learned potential proposed the structures, r²SCAN+rVV10 converged them, and any other method is a single point on those. This sort of step hasn't been checked against measurements. Where 17 of our saddles' energies from the gas were set against experiments, mostly for small molecules on silicon and metals, r²SCAN+rVV10 was off by 0.38 eV on average (70% of their mean size), and too low in 16. On the same structures the error was 0.30 eV (55%) in rev-vdW-DF2, 0.28 eV (51%) in RPBE. RPBE has no dispersion term, so can put a state that dispersion binds, as it does a large adsorbed molecule, far too high. The methods' agreement is therefore also counted without it."}, {"for": ["α-cristobalite SiO₂(101) with 4.9 single silanols per nm²"], "about": "Plane-wave PAW DFT on slabs in the DFT code, with no zero-point terms. A learned potential proposed the structures, r²SCAN+rVV10 converged them, and any other method is a single point on those. This sort of step hasn't been checked against measurements. Where 17 of our saddles' energies from the gas were set against experiments, mostly for small molecules on silicon and metals, r²SCAN+rVV10 was off by 0.38 eV on average (70% of their mean size), and too low in 16. On the same structures the error was 0.30 eV (55%) in rev-vdW-DF2, 0.28 eV (51%) in RPBE. RPBE has no dispersion term, so can put a state that dispersion binds, as it does a large adsorbed molecule, far too high. The methods' agreement is therefore also counted without it. A value “on a cluster” is a hybrid's on the slab, corrected to the named method on a cluster that is cut from it, and so isn't independent of that hybrid's."}], "members": [{"member": "hydroxylated β-Ga₂O₃(010), with 5.8 terminal OH and 5.8 bridging OH per nm²", "note": "Its own record lists a doubt.", "r²SCAN+rVV10": 0.23, "HSE06-D3(BJ)": 0.49, "rev-vdW-DF2": 0.44, "RPBE": 0.89, "ωB97M-V": 0.63}, {"member": "α-cristobalite SiO₂(101) with 4.9 single silanols per nm²", "note": "Its own record lists a doubt.", "r²SCAN+rVV10": 0.26, "HSE06-D3(BJ)": 0.51, "rev-vdW-DF2": 0.53, "RPBE": 0.99, "ωB97M-V": 0.67}], "agreement": {"margin": 0.03, "all methods but RPBE": {"on_each_member's_sign": {"agree": 2, "disagree": 0}, "on_each_pair's_order": {"agree": 0, "disagree": 0, "too_close_to_tell": 1}}, "all methods": {"on_each_member's_sign": {"agree": 2, "disagree": 0}, "on_each_pair's_order": {"agree": 0, "disagree": 0, "too_close_to_tell": 1}}, "HSE06-D3(BJ) against r²SCAN+rVV10": {"on_each_member's_sign": {"agree": 2, "disagree": 0}, "on_each_pair's_order": {"agree": 0, "disagree": 0, "too_close_to_tell": 1}, "mean_difference": 0.255, "mean_absolute_difference_as_percent_of_the_mean_size": 104.1, "mean_absolute_difference_in_changes_between_members_as_percent_of_their_mean_size": null}, "rev-vdW-DF2 against r²SCAN+rVV10": {"on_each_member's_sign": {"agree": 2, "disagree": 0}, "on_each_pair's_order": {"agree": 0, "disagree": 0, "too_close_to_tell": 1}, "mean_difference": 0.24, "mean_absolute_difference_as_percent_of_the_mean_size": 98.0, "mean_absolute_difference_in_changes_between_members_as_percent_of_their_mean_size": null}, "ωB97M-V against r²SCAN+rVV10": {"on_each_member's_sign": {"agree": 2, "disagree": 0}, "on_each_pair's_order": {"agree": 0, "disagree": 0, "too_close_to_tell": 1}, "mean_difference": 0.405, "mean_absolute_difference_as_percent_of_the_mean_size": 165.3, "mean_absolute_difference_in_changes_between_members_as_percent_of_their_mean_size": null}, "RPBE against r²SCAN+rVV10": {"on_each_member's_sign": {"agree": 2, "disagree": 0}, "on_each_pair's_order": {"agree": 0, "disagree": 0, "too_close_to_tell": 1}, "mean_difference": 0.695, "mean_absolute_difference_as_percent_of_the_mean_size": 283.7, "mean_absolute_difference_in_changes_between_members_as_percent_of_their_mean_size": null}}}, {"quantity": "the adsorption energy, in eV", "methods_and_checks": [{"for": ["hydroxylated β-Ga₂O₃(010), with 5.8 terminal OH and 5.8 bridging OH per nm²"], "about": "Plane-wave PAW DFT on slabs in the DFT code, with no zero-point terms. A learned potential proposed the structures, r²SCAN+rVV10 converged them, and any other method is a single point on those. This sort of step hasn't been checked against measurements. Where 17 of our saddles' energies from the gas were set against experiments, mostly for small molecules on silicon and metals, r²SCAN+rVV10 was off by 0.38 eV on average (70% of their mean size), and too low in 16. On the same structures the error was 0.30 eV (55%) in rev-vdW-DF2, 0.28 eV (51%) in RPBE. RPBE has no dispersion term, so can put a state that dispersion binds, as it does a large adsorbed molecule, far too high. The methods' agreement is therefore also counted without it."}, {"for": ["α-cristobalite SiO₂(101) with 4.9 single silanols per nm²"], "about": "Plane-wave PAW DFT on slabs in the DFT code, with no zero-point terms. A learned potential proposed the structures, r²SCAN+rVV10 converged them, and any other method is a single point on those. This sort of step hasn't been checked against measurements. Where 17 of our saddles' energies from the gas were set against experiments, mostly for small molecules on silicon and metals, r²SCAN+rVV10 was off by 0.38 eV on average (70% of their mean size), and too low in 16. On the same structures the error was 0.30 eV (55%) in rev-vdW-DF2, 0.28 eV (51%) in RPBE. RPBE has no dispersion term, so can put a state that dispersion binds, as it does a large adsorbed molecule, far too high. The methods' agreement is therefore also counted without it. A value “on a cluster” is a hybrid's on the slab, corrected to the named method on a cluster that is cut from it, and so isn't independent of that hybrid's."}], "members": [{"member": "hydroxylated β-Ga₂O₃(010), with 5.8 terminal OH and 5.8 bridging OH per nm²", "note": "Its own record lists a doubt. In its adsorbed state the surface is already a radical, so the gas has begun to react.", "r²SCAN+rVV10": -0.78, "HSE06-D3(BJ)": -0.33, "rev-vdW-DF2": -0.3, "RPBE": 0.33, "ωB97M-V": -0.45}, {"member": "α-cristobalite SiO₂(101) with 4.9 single silanols per nm²", "note": "Its own record lists a doubt. In its adsorbed state the surface is already a radical, so the gas has begun to react.", "r²SCAN+rVV10": -0.59, "HSE06-D3(BJ)": -0.33, "rev-vdW-DF2": -0.28, "RPBE": -0.08, "ωB97M-V": -0.21}], "agreement": {"margin": 0.03, "all methods but RPBE": {"on_each_member's_sign": {"agree": 2, "disagree": 0}, "on_each_pair's_order": {"agree": 0, "disagree": 0, "too_close_to_tell": 1}}, "all methods": {"on_each_member's_sign": {"agree": 1, "disagree": 1}, "on_each_pair's_order": {"agree": 0, "disagree": 1}}, "HSE06-D3(BJ) against r²SCAN+rVV10": {"on_each_member's_sign": {"agree": 2, "disagree": 0}, "on_each_pair's_order": {"agree": 0, "disagree": 0, "too_close_to_tell": 1}, "mean_difference": 0.355, "mean_absolute_difference_as_percent_of_the_mean_size": 51.8, "mean_absolute_difference_in_changes_between_members_as_percent_of_their_mean_size": 100.0}, "rev-vdW-DF2 against r²SCAN+rVV10": {"on_each_member's_sign": {"agree": 2, "disagree": 0}, "on_each_pair's_order": {"agree": 0, "disagree": 0, "too_close_to_tell": 1}, "mean_difference": 0.395, "mean_absolute_difference_as_percent_of_the_mean_size": 57.7, "mean_absolute_difference_in_changes_between_members_as_percent_of_their_mean_size": 89.5}, "ωB97M-V against r²SCAN+rVV10": {"on_each_member's_sign": {"agree": 2, "disagree": 0}, "on_each_pair's_order": {"agree": 1, "disagree": 0}, "mean_difference": 0.355, "mean_absolute_difference_as_percent_of_the_mean_size": 51.8, "mean_absolute_difference_in_changes_between_members_as_percent_of_their_mean_size": 26.3}, "RPBE against r²SCAN+rVV10": {"on_each_member's_sign": {"agree": 1, "disagree": 1}, "on_each_pair's_order": {"agree": 0, "disagree": 1}, "mean_difference": 0.81, "mean_absolute_difference_as_percent_of_the_mean_size": 118.2, "mean_absolute_difference_in_changes_between_members_as_percent_of_their_mean_size": 315.8}}}, {"quantity": "the reaction energy, in eV", "methods_and_checks": [{"for": ["hydroxylated β-Ga₂O₃(010), with 5.8 terminal OH and 5.8 bridging OH per nm²"], "about": "Plane-wave PAW DFT on slabs in the DFT code, with no zero-point terms. A learned potential proposed the structures, r²SCAN+rVV10 converged them, and any other method is a single point on those. This sort of step hasn't been checked against measurements. Where 17 of our saddles' energies from the gas were set against experiments, mostly for small molecules on silicon and metals, r²SCAN+rVV10 was off by 0.38 eV on average (70% of their mean size), and too low in 16. On the same structures the error was 0.30 eV (55%) in rev-vdW-DF2, 0.28 eV (51%) in RPBE. RPBE has no dispersion term, so can put a state that dispersion binds, as it does a large adsorbed molecule, far too high. The methods' agreement is therefore also counted without it."}, {"for": ["α-cristobalite SiO₂(101) with 4.9 single silanols per nm²"], "about": "Plane-wave PAW DFT on slabs in the DFT code, with no zero-point terms. A learned potential proposed the structures, r²SCAN+rVV10 converged them, and any other method is a single point on those. This sort of step hasn't been checked against measurements. Where 17 of our saddles' energies from the gas were set against experiments, mostly for small molecules on silicon and metals, r²SCAN+rVV10 was off by 0.38 eV on average (70% of their mean size), and too low in 16. On the same structures the error was 0.30 eV (55%) in rev-vdW-DF2, 0.28 eV (51%) in RPBE. RPBE has no dispersion term, so can put a state that dispersion binds, as it does a large adsorbed molecule, far too high. The methods' agreement is therefore also counted without it. A value “on a cluster” is a hybrid's on the slab, corrected to the named method on a cluster that is cut from it, and so isn't independent of that hybrid's."}], "members": [{"member": "hydroxylated β-Ga₂O₃(010), with 5.8 terminal OH and 5.8 bridging OH per nm²", "note": "Its own record lists a doubt. In RPBE another of its products lies lower.", "r²SCAN+rVV10": -2.48, "HSE06-D3(BJ)": -2.3, "rev-vdW-DF2": -2.14, "RPBE": -1.19, "ωB97M-V": -2.65}, {"member": "α-cristobalite SiO₂(101) with 4.9 single silanols per nm²", "note": "Its own record lists a doubt.", "r²SCAN+rVV10": -2.27, "HSE06-D3(BJ)": -2.27, "rev-vdW-DF2": -2.04, "RPBE": -1.34, "ωB97M-V": -2.44}], "agreement": {"margin": 0.03, "all methods but RPBE": {"on_each_member's_sign": {"agree": 2, "disagree": 0}, "on_each_pair's_order": {"agree": 0, "disagree": 0, "too_close_to_tell": 1}}, "all methods": {"on_each_member's_sign": {"agree": 2, "disagree": 0}, "on_each_pair's_order": {"agree": 0, "disagree": 1}}, "HSE06-D3(BJ) against r²SCAN+rVV10": {"on_each_member's_sign": {"agree": 2, "disagree": 0}, "on_each_pair's_order": {"agree": 0, "disagree": 0, "too_close_to_tell": 1}, "mean_difference": 0.09, "mean_absolute_difference_as_percent_of_the_mean_size": 3.8, "mean_absolute_difference_in_changes_between_members_as_percent_of_their_mean_size": 85.7}, "rev-vdW-DF2 against r²SCAN+rVV10": {"on_each_member's_sign": {"agree": 2, "disagree": 0}, "on_each_pair's_order": {"agree": 1, "disagree": 0}, "mean_difference": 0.285, "mean_absolute_difference_as_percent_of_the_mean_size": 12.0, "mean_absolute_difference_in_changes_between_members_as_percent_of_their_mean_size": 52.4}, "ωB97M-V against r²SCAN+rVV10": {"on_each_member's_sign": {"agree": 2, "disagree": 0}, "on_each_pair's_order": {"agree": 1, "disagree": 0}, "mean_difference": -0.17, "mean_absolute_difference_as_percent_of_the_mean_size": 7.2, "mean_absolute_difference_in_changes_between_members_as_percent_of_their_mean_size": 0.0}, "RPBE against r²SCAN+rVV10": {"on_each_member's_sign": {"agree": 2, "disagree": 0}, "on_each_pair's_order": {"agree": 0, "disagree": 1}, "mean_difference": 1.11, "mean_absolute_difference_as_percent_of_the_mean_size": 46.7, "mean_absolute_difference_in_changes_between_members_as_percent_of_their_mean_size": 171.4}}}]}